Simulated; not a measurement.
{"formula": "Cu3VTe3Se", "space_group": "R3m", "property": "orbital make-up of the electronic states", "method": {"name": "r²SCAN, with Löwdin's projections of the states", "program": "our DFT code", "known_error": "In our tests on 61 crystals, our DFT code and VASP agreed within 0.05 eV on a centre and 1 point on a share nine times in ten, but another choice of orbitals often changes a share by 10 to 60% of itself, and typically moves a centre by 0.1 eV, or by 0.3 for an early metal's d and 0.7 for a metal's p."}, "notes": ["Our DFT code projects the states on free atoms' orbitals, made orthogonal by Löwdin's method, and our own script averages over energy, so counts and shares are approximate.", "A shell's centre is the mean energy of the middle 80% of its filled states, over all its element's atoms, and its marks are the means around their 10% and 90% points. Its count includes its share of the bonds, so a formally empty shell has one too.", "Energies are from the valence-band top, and states are counted down to −12 eV, or −17 for V 3d, Te 5s, Te 5p and Se 4p. A shell may have gaps between its marks, so its centre is a mean and needn't be a level. Weight in a distant band can pull a mark far out, and the centre too.", "The shares of the highest filled and the lowest empty state are means over any states that are degenerate with them. Those within 0.3 eV can differ, since a flatter band nearby can outweigh that state.", "The rest of the states lies in shells that aren't named, such as most elements' outer s, or in no orbital, as between the atoms. Most metals' empty p shells aren't projected on, so their neighbours' counts and shares take in part of that weight.", "These states are calculated without spin–orbit coupling, which would split Se 4p and Te 5p.", "The remaining notes are on the crystal's structure and ground state.", "r²SCAN puts Cu's and Ag's filled d levels too high, so such a compound's gap is typically 0.6 to 1.1 eV too narrow, and can close."], "structure": {"cell": {"a": 8.174, "c": 10.265}, "sites": [["Cu", "9b", 0.1638, 0.8362, 0], ["V", "3a", 0, 0, 0.1662], ["Te", "9b", 0.1704, 0.8296, 0.2496], ["Se", "3a", 0, 0, 0.9379]], "relaxed_in": "r²SCAN", "starting_structure": "a calculated one from the Materials Project"}, "values": {"filled_shells": {"Cu 3d": {"electrons_per_atom": 9.7, "centre_eV": -2.83, "lower_mark_eV": -4.0, "upper_mark_eV": -1.6}, "V 3d": {"electrons_per_atom": 4.0, "centre_eV": -2.25, "lower_mark_eV": -5.1, "upper_mark_eV": -0.8}, "Te 5s": {"electrons_per_atom": 1.8, "centre_eV": -11.62, "lower_mark_eV": -12.1, "upper_mark_eV": -7.7}, "Te 5p": {"electrons_per_atom": 4.5, "centre_eV": -3.13, "lower_mark_eV": -5.1, "upper_mark_eV": -0.9}, "Se 4p": {"electrons_per_atom": 4.6, "centre_eV": -3.8, "lower_mark_eV": -5.3, "upper_mark_eV": -1.2}}, "shares_within_0.3_eV_of_the_valence_band_top_percent": {"Te 5p": 60, "Cu 3d": 26, "Se 4p": 8, "V 3d": 1, "the rest": 4}, "shares_within_0.3_eV_of_the_conduction_band_bottom_percent": {"V 3d": 67, "Te 5p": 16, "Cu 3d": 7, "Se 4p": 4, "Te 5s": 1, "the rest": 5}, "shares_of_the_highest_filled_state_percent": {"Te 5p": 72, "Cu 3d": 24, "the rest": 3}, "shares_of_the_lowest_empty_state_percent": {"V 3d": 65, "Te 5p": 16, "Cu 3d": 8, "Se 4p": 3, "Te 5s": 1, "the rest": 6}}, "ground_state": {"method": "r²SCAN", "program": "our DFT code", "energy_above_hull_meV_per_atom": 2, "magnetic_order": "none"}, "run_times": {"this_property": ["Our DFT code, r²SCAN single point with density of states (8 atoms, 5×5×5 k-mesh, 10×10×10 k-mesh for the density of states): 22 s on 16 vCPUs (AMD EPYC)."]}}